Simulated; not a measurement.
{"title": "NF₃ breaking its N–F bond, on bare Cu(110)", "sort": "an etchant's dissociation", "process": "chemical etching, by neutral molecules or atoms in a vacuum, with no ions, light or solvent", "equation": "the surface + NF₃(g) → F (on 2 Cu) + NF₂ (on 2 Cu)", "notation": "A star marks an atom that is bound to the rest of the solid, a dot a dangling bond, and (g) one molecule or atom in the gas.", "surface": "bare Cu(110).", "molecules": ["NF₃, nitrogen trifluoride"], "series": [{"series": "A molecule breaks one of its bonds on a bare surface (the surface: bare Cu(110))", "what_changes": "the etchant", "here": "NF₃"}, {"series": "A molecule breaks one of its bonds on a bare surface (the etchant: NF₃)", "what_changes": "the surface and its site", "here": "bare Cu(110)"}], "method": {"slab": "The slab was cut from the bulk crystal, with 6 atomic layers. The lowest 2 are held at the bulk's places. For this record DFT relaxed all but the 24 held atoms of the slab's 72 (Cu₇₂), in a periodic cell of 10.07 by 10.68 Å at 90° (1.08 nm²) that is 22.5 Å high.", "dft": "Plane-wave PAW DFT, with a cutoff of 570 eV (around which the plane waves fade out), a 4×4 mesh of k-points shifted from Γ by 0.5 and 0.5 of a step, Gaussian smearing of 0.2 eV and a dipole correction. Each gas is one molecule in a box, at the same cutoff. Structures were converged on r²SCAN+rVV10's own forces, to 0.03 eV/Å unless a doubt says otherwise, by our optimiser, in which a learned potential only chooses the next point. Each energy is then a single point with a search for lower electronic states, magnetic ones included. The values in rev-vdW-DF2 and RPBE are such single points on r²SCAN+rVV10's structures, and not those methods' own minima or saddles. RPBE has no dispersion term, so can put a state that dispersion binds, as it does a large adsorbed molecule, far too high.", "search": "Paths were searched with the potential PET-MAD (PET-MAD-S 1.6, learned from r²SCAN without spin), with D3(BJ) added. From 8 choices of reacting atoms it relaxed 99 poses with the bonds half made, tried to climb from 16 of them to saddles, and drove the bonds from 10 other starts, and found 10 paths, repeats included. The choices were of these sorts: with only F drawn to Cu; with F drawn to Cu and N to Cu. 4 of the lowest paths were then tried in DFT. The record gives one that runs downhill from the gas if there is one, and otherwise the lowest, preferring those without side reactions. Each saddle has a negative curvature in DFT, and was followed down on both sides. A lower path, or another reaction altogether, may exist. Any barrier between the gas and the path's start wasn't searched for in DFT. Beside those counts, a second search from 40 new starts, with another learned potential, offered DFT no further path. The lowest product was sought from poses of the whole gas, and then by 604 relaxations in another learned potential, with the fragments set down at random sites or as in like cases' products. DFT relaxed 4 of the forms that those searches gave. The times that are listed leave out those searches' runs on the potentials.", "zero_point_terms": "They are harmonic, from the vibrations of 6 atoms at and around the reacting bonds, with all the others held.", "warnings": "The optimiser's points go through the program's interface for dynamics, which can warn of a trajectory's energy whenever the search jumps to an unrelated structure. A real change of electronic state at a given structure shows against its single point, and is then listed as a doubt."}, "known_errors": ["This sort of step hasn't been checked against measurements. Where 17 saddles from the same search were set against experiments, mostly for small molecules on silicon and metals, r²SCAN+rVV10's energy from the gas was off by 0.38 eV on average (70% of their mean size), and too low in 16. In a related check of 14 measured bonds of H, O, Cl and I atoms to metals, r²SCAN+rVV10 overbound by a mean 12% (28% in the four with a halogen), where RPBE erred by 5%.", "In a random 44 steps with a whole barrier, a harder search from another seed moved that by a mean 0.04 eV (3%), and lowered no highest saddle by over 0.05 eV, but in two it found only a barrier 0.3 or 0.5 eV (5 or 48%) higher. Of eight with a partial or stray path, it lowered one by 1.05 eV (75% of those barriers' mean). Of 11 with no barrier, it gave a saddle in one. ", "Energies are electronic ones, extrapolated to no smearing, with no zero-point, thermal or entropy terms and no spin–orbit coupling. They hold for this slab and coverage, and the slab's size wasn't varied for this case."], "reacting_bonds": {"mechanism_searched": "One N–F bond parts. The halves were drawn towards open atoms of the surface, but are free to end anywhere, or to part further.", "site_and_mechanism": "with F drawn to Cu and N to Cu", "bonds_to_break": ["F74–N73"], "pairs_that_the_search_drew_together": ["Cu61–F74", "Cu64–N73"]}, "outcome": "One saddle was found on the path. The lowest product found with no other bond of the gas parted is another form of F (on 2 Cu) + NF₂ (on 2 Cu).", "values": [{"quantity": "barrier", "definition": "The energy of the saddle less that of the path's start.", "eV": {"r²SCAN+rVV10": 0.08, "rev-vdW-DF2": 0.06, "RPBE": 0.13}, "agreement": "The slab's 2 methods with dispersion span 0.02 eV.", "zero_point_term_to_add_eV": {"r²SCAN+rVV10": -0.04}}, {"quantity": "saddle's energy from the gas", "definition": "The energy of the saddle less that of the reactants apart. It's negative where the saddle lies below the gas's level.", "eV": {"r²SCAN+rVV10": -0.28, "rev-vdW-DF2": -0.11, "RPBE": 0.45}, "agreement": "The slab's 2 methods with dispersion agree on the sign, and span 0.17 eV, or 61% of r²SCAN+rVV10's value. RPBE, without dispersion, has the opposite sign to r²SCAN+rVV10.", "zero_point_term_to_add_eV": {"r²SCAN+rVV10": -0.03}}, {"quantity": "reverse barrier", "definition": "The energy of the saddle less that of the path's end.", "eV": {"r²SCAN+rVV10": 2.67, "rev-vdW-DF2": 2.25, "RPBE": 2.06}, "agreement": "The slab's 2 methods with dispersion span 0.42 eV, or 16% of r²SCAN+rVV10's value.", "zero_point_term_to_add_eV": {"r²SCAN+rVV10": 0.01}}, {"quantity": "largest rise", "definition": "Each method's own largest rise from one state to a later one, between the reactants and the products, among the states that it calculated. In r²SCAN+rVV10 it's from the path's start to the saddle.", "eV": {"r²SCAN+rVV10": 0.08, "rev-vdW-DF2": 0.06, "RPBE": 0.45}, "agreement": "The slab's 2 methods with dispersion span 0.02 eV.", "zero_point_term_to_add_eV": {"r²SCAN+rVV10": -0.04}}, {"quantity": "adsorption energy", "definition": "The energy of the path's start less that of the reactants apart. It's negative where the gas binds, before it reacts. Only places near the reacting sites were searched.", "eV": {"r²SCAN+rVV10": -0.36, "rev-vdW-DF2": -0.17, "RPBE": 0.33}, "agreement": "The slab's 2 methods with dispersion agree on the sign, and span 0.19 eV, or 53% of r²SCAN+rVV10's value. RPBE, without dispersion, has the opposite sign to r²SCAN+rVV10.", "zero_point_term_to_add_eV": {"r²SCAN+rVV10": 0.01}}, {"quantity": "reaction energy", "definition": "The energy of the path's end less that of the reactants apart. It's negative where the step releases energy. The product is the minimum in which this path ends, and may not be the lowest.", "eV": {"r²SCAN+rVV10": -2.95, "rev-vdW-DF2": -2.36, "RPBE": -1.61}, "agreement": "The slab's 2 methods with dispersion agree on the sign, and span 0.59 eV, or 20% of r²SCAN+rVV10's value. RPBE, without dispersion, has the same sign as r²SCAN+rVV10.", "zero_point_term_to_add_eV": {"r²SCAN+rVV10": -0.05}}, {"quantity": "reaction energy to the lowest product found", "definition": "The energy of the same bond's splitting, to the lowest product of a separate search over sites and conformers, which a learned potential proposed and DFT relaxed. No path to that product was calculated. This case's series take this value. In it N73 is bonded to F76, F75, Cu61 and Cu70; F74 is bonded to Cu63 and Cu66.", "eV": {"r²SCAN+rVV10": -3.35, "rev-vdW-DF2": -2.83, "RPBE": -2.13}, "agreement": "The slab's 2 methods with dispersion agree on the sign, and span 0.52 eV, or 16% of r²SCAN+rVV10's value. RPBE, without dispersion, has the same sign as r²SCAN+rVV10."}], "rate_constants": {"about": "log₁₀ of rates in s⁻¹ over one saddle at one site, by harmonic transition-state theory. Each takes its method's energies, and r²SCAN+rVV10's quantum vibrations of the atoms that the zero-point terms cover, with those under 50 cm⁻¹ raised to that. The spread is that of the methods with dispersion. It isn't the whole error, since tunnelling, other paths, anharmonic motion and the other atoms' entropy are left out. None is given where a barrier is too low for the theory, or from a molecule that the method binds by under 3kT. They haven't been checked against measurements, and aren't rates of growth or etching.", "tables": [{"of": "From the gas over the saddle. It's for a free site and an ideal gas at 1 Torr, and holds while adsorbed molecules mostly desorb again. None is given where they would mostly fill the site.", "rates": [{"celsius": 25, "log10_per_second": {"r²SCAN+rVV10": null, "rev-vdW-DF2": 3.7, "RPBE": -5.8}}, {"celsius": 250, "log10_per_second": {"r²SCAN+rVV10": null, "rev-vdW-DF2": 3.2, "RPBE": -2.2}}, {"celsius": 600, "log10_per_second": {"r²SCAN+rVV10": 4.1, "rev-vdW-DF2": 3.1, "RPBE": -0.1}, "spread_in_decades": 1.0}]}, {"of": "Backwards from the path's end over the saddle.", "rates": [{"celsius": 25, "log10_per_second": {"r²SCAN+rVV10": -32.6, "rev-vdW-DF2": -25.6, "RPBE": -22.4}, "spread_in_decades": 7.0}, {"celsius": 250, "log10_per_second": {"r²SCAN+rVV10": -13.1, "rev-vdW-DF2": -9.1, "RPBE": -7.3}, "spread_in_decades": 4.0}, {"celsius": 600, "log10_per_second": {"r²SCAN+rVV10": -2.7, "rev-vdW-DF2": -0.3, "RPBE": 0.7}, "spread_in_decades": 2.4}]}]}, "states": {"about": "All of these are r²SCAN+rVV10's, unless a key names another method. An atom's number is its place in the cell, and a bonded neighbour is any atom within about 1.3 times the sum of the covalent radii, which at a saddle can be a mere contact. Energies count from the surface before the step, with any arriving gas far away. An imaginary wavenumber is from DFT's curvature along a direction that the optimiser's model gave, so its size is a lower limit. Where a molecule has no bound empty level, its LUMO is a state of its box. A d band's centre is taken from 10 eV below the Fermi level to 5 eV above. The dipole is the whole cell's, and is positive where its positive end is on top.", "in_order": [{"state": "the surface before the step", "is": "a minimum", "bonded_neighbours_Å": {"Cu61": "Cu41 2.45, Cu49 2.46, Cu50 2.46, Cu52 2.46, Cu53 2.46, Cu70 2.52, Cu64 2.52", "Cu64": "Cu44 2.45, Cu56 2.46, Cu53 2.46, Cu55 2.46, Cu52 2.46, Cu61 2.52, Cu67 2.52"}, "bader_charges_e": {"Cu61": -0.01, "Cu64": 0.0}, "work_function_eV": 4.54, "d_band_centres_from_the_fermi_level_eV": {"Cu61": -2.46, "Cu64": -2.46}, "dipole_e_Å": -0.02}, {"state": "the arriving gas", "is": "a molecule of NF₃", "lengths_Å": {"F74–N73": 1.38}, "bonded_neighbours_Å": {"N73": "F75 1.38, F76 1.38, F74 1.38", "F74": "N73 1.38"}, "bader_charges_e": {"N73": 0.88, "F74": -0.29}, "homo_lumo_gap_eV": {"r²SCAN+rVV10": 8.08}}, {"state": "the path's start", "is": "a minimum", "energy_eV": -0.36, "lengths_Å": {"F74–N73": 1.39, "Cu61–F74": 3.06, "Cu64–N73": 2.12}, "bonded_neighbours_Å": {"Cu61": "Cu41 2.43, Cu49 2.44, Cu50 2.44, Cu53 2.46, Cu52 2.46, Cu70 2.49, Cu64 2.55", "Cu64": "N73 2.12, Cu44 2.47, Cu56 2.49, Cu55 2.49, Cu53 2.49, Cu52 2.49, Cu67 2.54, Cu61 2.55", "N73": "F76 1.38, F75 1.38, F74 1.39, Cu64 2.12", "F74": "N73 1.39"}, "bader_charges_e": {"Cu61": 0.01, "Cu64": 0.13, "N73": 0.78, "F74": -0.29, "sum over the atoms from the gas": -0.07}, "work_function_eV": 4.32, "dipole_e_Å": 0.1}, {"state": "the saddle", "is": "a saddle", "energy_eV": -0.28, "lengths_Å": {"F74–N73": 1.53, "Cu61–F74": 2.44, "Cu64–N73": 2.01}, "imaginary_wavenumber_per_cm": 416, "bonded_neighbours_Å": {"Cu61": "Cu41 2.44, Cu49 2.45, Cu50 2.45, Cu53 2.48, Cu52 2.48, Cu70 2.50, Cu64 2.58", "Cu64": "N73 2.01, Cu44 2.46, Cu56 2.48, Cu55 2.48, Cu53 2.50, Cu52 2.50, Cu67 2.51, Cu61 2.58", "N73": "F76 1.37, F75 1.37, F74 1.53, Cu64 2.01", "F74": "N73 1.53"}, "bader_charges_e": {"Cu61": 0.1, "Cu64": 0.15, "N73": 0.7, "F74": -0.35, "sum over the atoms from the gas": -0.19}, "work_function_eV": 4.41, "dipole_e_Å": 0.05}, {"state": "the path's end", "is": "a minimum", "energy_eV": -2.95, "lengths_Å": {"F74–N73": 4.22, "Cu61–F74": 1.93, "Cu64–N73": 1.93}, "bonded_neighbours_Å": {"Cu61": "F74 1.93, Cu52 2.48, Cu41 2.49, Cu53 2.49, Cu64 2.51, Cu50 2.52, Cu49 2.53, Cu70 2.55", "Cu64": "N73 1.93, Cu44 2.48, Cu52 2.49, Cu53 2.49, Cu61 2.51, Cu55 2.51, Cu56 2.52, Cu67 2.52", "N73": "F76 1.43, F75 1.51, Cu64 1.93", "F74": "Cu70 1.93, Cu61 1.93"}, "bader_charges_e": {"Cu61": 0.3, "Cu64": 0.23, "N73": 0.16, "F74": -0.71, "sum over the atoms from the gas": -1.36}, "work_function_eV": 5.27, "dipole_e_Å": -0.51, "other_bonds_since_the_reactants": "Cu67–F75 and Cu70–F74 formed"}]}, "structures": {"about": "Positions in Å of the reacting groups and the atoms that hold them, with the vacuum along +z. The minima and saddles are r²SCAN+rVV10's. The slab is periodic in its plane, so two bonded atoms may be printed a cell apart.", "the path's start": "Cu41 7.55 0.00 9.76; Cu44 10.07 0.00 9.80; Cu49 6.29 -1.79 11.08; Cu50 6.29 1.79 11.08; Cu52 8.81 -1.78 11.08; Cu53 8.81 1.78 11.08; Cu55 11.33 -1.78 11.08; Cu56 11.33 1.78 11.08; Cu61 7.53 0.00 12.19; Cu64 10.07 0.00 12.27; Cu67 12.61 0.00 12.19; Cu70 5.03 0.00 12.21; N73 10.03 0.00 14.39; F74 8.78 0.00 14.99; F75 10.64 -1.07 15.01; F76 10.64 1.07 15.01", "the saddle": "Cu41 7.55 0.00 9.78; Cu44 10.07 0.00 9.80; Cu49 6.29 -1.79 11.08; Cu50 6.29 1.79 11.08; Cu52 8.81 -1.78 11.07; Cu53 8.81 1.78 11.07; Cu55 11.33 -1.78 11.07; Cu56 11.33 1.78 11.07; Cu61 7.52 0.00 12.22; Cu64 10.09 0.00 12.26; Cu67 12.61 0.00 12.20; Cu70 5.02 0.00 12.21; N73 9.75 0.01 14.24; F74 8.24 0.01 14.55; F75 10.15 -1.06 15.00; F76 10.15 1.08 14.99", "the path's end": "Cu41 7.56 -0.01 9.79; Cu44 10.07 -0.01 9.79; Cu49 6.30 -1.79 11.03; Cu50 6.29 1.79 11.02; Cu52 8.81 -1.76 11.07; Cu53 8.80 1.77 11.03; Cu55 11.33 -1.78 11.05; Cu56 11.34 1.79 10.99; Cu61 7.56 0.01 12.28; Cu64 10.07 0.03 12.26; Cu67 12.59 0.01 12.23; Cu70 5.02 0.00 12.28; N73 10.46 0.60 14.07; F74 6.29 0.02 13.73; F75 11.96 0.49 14.18; F76 10.31 2.02 14.17"}, "run_times": ["search for the step's paths with the learned potential PET-MAD and D3(BJ) (76 atoms): 1,806 s on 16 vCPUs (AMD EPYC).", "starts for a second search with the learned potential PET-MAD and D3(BJ) (76 atoms): 282 s on 8 vCPUs (AMD EPYC).", "searches for saddles and their ends with a learned potential, and not DFT (76 atoms): 29 s on one shared H100.", "r²SCAN+rVV10 relaxation, with the learned potential PET-MAD choosing the steps, 6 runs (72 to 76 atoms): 206 to 375 s each on 16 vCPUs (AMD EPYC 9755, Intel Xeon).", "r²SCAN+rVV10 single point, with a search for lower electronic states, 9 runs (72 to 76 atoms): 609 to 1,445 s each on 16 vCPUs (AMD EPYC, AMD EPYC 9755, Intel Xeon, Intel Xeon 6975P-C).", "r²SCAN+rVV10 relaxation of a molecule in the DFT code, with the learned potential PET-MAD choosing the steps (4 atoms): 17 s on 8 vCPUs (AMD EPYC).", "r²SCAN+rVV10 single point of a molecule in the DFT code, with a search for lower electronic states (4 atoms): 14 s on 8 vCPUs (AMD EPYC).", "r²SCAN+rVV10 search for saddles and their ends in the DFT code, with the learned potential PET-MAD choosing the steps (76 atoms): 10,148 s on 16 vCPUs (AMD EPYC 9755).", "rev-vdW-DF2 single point, with a search for lower electronic states, 2 runs (72 to 76 atoms): 394 to 669 s each on 16 vCPUs (AMD EPYC, AMD EPYC 9755).", "RPBE single point, with a search for lower electronic states, 2 runs (72 to 76 atoms): 418 to 753 s each on 16 vCPUs (AMD EPYC 9755, Intel Xeon).", "rev-vdW-DF2 single point of a molecule in the DFT code, with a search for lower electronic states (4 atoms): 11 s on 8 vCPUs (AMD EPYC).", "RPBE single point of a molecule in the DFT code, with a search for lower electronic states (4 atoms): 6 s on 8 vCPUs (AMD EPYC).", "rev-vdW-DF2 single points on 3 structures in the DFT code, with a search for lower electronic states (76 atoms): 2,236 s on 16 vCPUs (Intel Xeon).", "RPBE single points on 3 structures in the DFT code, with a search for lower electronic states (76 atoms): 1,192 s on 16 vCPUs (Intel Xeon).", "r²SCAN+rVV10 force constants by finite differences in the DFT code, 4 runs (72 to 76 atoms): 1,331 to 6,128 s each on 16 vCPUs (Intel Xeon).", "r²SCAN+rVV10 force constants by finite differences in the DFT code (4 atoms): 47 s on 8 vCPUs (AMD EPYC)."]}